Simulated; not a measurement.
{"material": "Aem2 Ta₃S₂(010) on Fm-3m ScAs(100)", "family": "joints between two conductors", "design": {"substrate": "ScAs", "film": "Ta3S2", "fit": 1}, "method": "One abrupt interface between two stoichiometric slabs in vacuum, at 0 K, with the film strained to the substrate. Indices are on the axes of each space group's standard setting. Each crystal was relaxed beforehand in r²SCAN+rVV10 in VASP. The learned potential PET-MAD ranked its faces and endings, and with D3 chose the arrangement, and but for magnetic metals and some other magnets set the film's thinning and inner displacements and each slab's far face, which DFT holds as they are. r²SCAN+rVV10 in our DFT code (PAW, 480 eV, dipole correction) relaxed up to 6 Å on each side of the interface, and the same atoms of each slab alone, for up to three pairs of endings. The values are those of the pair with the highest work of separation less the cost of its two cuts, which is the potential's less what the bare slabs gain in DFT.", "check_against_measurements": {"summary": "The works were compared with published values for 30 pairs. The 6 pairs of solid elements, whose values rest on estimated surface energies, were 0.27 J/m² off (root mean square), but the 24 of a metal on a carbide, nitride or boride, mostly measured as liquid drops and then raised by 28% (the median by which the solid metals' calculated surface energies exceed their liquids' measured surface tensions), were 1.3 J/m² too high on average, and their differences hardly beat predicting none (1.15 against 1.26 J/m²). The work functions of 41 faces, nearly all of elements, were 0.31 eV off, and 0.11 eV too low on average. Works between other compounds, and the distance, are unchecked. About a fifth of the library was added after this comparison: most of its magnets, ordered alloys and semimetals, every crystal of over 24 atoms, and those with Pr, Nd or a noble gas.", "properties": {"work of separation": {"bar": "missed, with an error in a change of 1.18 J/m², against a bar of 0.45 and 1.44 for predicting no change", "least_change_taken_as_resolved": "1.45 J/m²"}, "contact potential": {"bar": "missed, with an error in a change of 0.41 eV, against a bar of 0.30 and 0.82 for predicting no change", "least_change_taken_as_resolved": "0.45 eV"}}}, "warnings": ["Nothing tests how far the two crystals would react in time, or whether this interface could be grown. Other faces, endings or oxygen contents can give very different values."], "caution": "Some of these results are doubtful; see the notes after them.", "substrate": {"formula": "ScAs", "space_group": "Fm-3m", "lattice_lengths_A": [5.47, 5.47, 5.47], "face": "(100)", "cells_in_the_ending": 1, "outer_planes_before_relaxing": "ScAs, ScAs at 2.7 Å", "on_the_relaxed_bare_face": "each element's outermost atom lies at a depth of 0.0 Å for As and 0.2 Å for Sc", "bare_work_function_eV": 4.34}, "film": {"formula": "Ta3S2", "space_group": "Aem2", "lattice_lengths_A": [7.476, 17.226, 5.619], "face": "(010)", "cells_in_the_ending": 1, "outer_planes_before_relaxing": "S₂, Ta₂S₂ at 1.2 Å, Ta₂ at 2.2 Å", "on_the_relaxed_bare_face": "each element's outermost atom lies at a depth of 0.0 Å for S and 1.3 Å for Ta", "note": "The lattice lengths are the unstrained crystal's, and the bare levels the strained film's.", "bare_work_function_eV": 4.96}, "fit": "2 cells of Ta₃S₂(010) on 6 of ScAs(100), with [100] along [011], in 89.8 Å² and 140 atoms; the film is strained by +3.5% and +3.2% in the plane and −1.9% along its normal", "values": {"work_of_separation_J_per_m2": 0.4, "shortest_distance_across_A": 2.82, "contact_potential_eV": 0.62}, "standard_errors": {}, "definitions": {"work_of_separation_J_per_m2": "The energy to part the interface into two relaxed slabs, with the film still strained.", "shortest_distance_across_A": "The shortest distance between an atom of the substrate and one of the film.", "contact_potential_eV": "The film's work function less the substrate's, on the bare faces that join."}, "search": ["the learned potential PET-MAD, with D3's dispersion, relaxed 32 placings, and has a work of separation of 0.54 J/m² for this one", "ScAs ends, before relaxing and in one cell of its face, in ScAs, ScAs at 2.7 Å", "Ta₃S₂ ends, before relaxing and in one cell of its face, in S₂, Ta₂S₂ at 1.2 Å, Ta₂ at 2.2 Å"], "other_endings": [], "bonding": "shortest distance across 2.82 Å (S–Sc, the film's atom first); contacts within 1.17 times their covalent radii and 0.7 Å of both atoms' shortest: S–Sc 3.3 per nm² at 2.82–3.00 Å", "structure": {"cell_A": [[7.736, 0.0, 0.0], [0.0, 11.604, 0.0], [0.0, 0.0, 43.2]], "symbols": "Sc As Sc As Sc As Sc As Sc As Sc As Sc As Sc As Sc As Sc As Sc As Sc As Sc As Sc As Sc As Sc As Sc As Sc As Sc As Sc As Sc As Sc As Sc As Sc As Sc As Sc As Sc As Sc As Sc As Sc As S S Ta Ta S S Ta Ta Ta Ta Ta Ta Ta Ta S S Ta Ta S S S S Ta Ta S S Ta Ta Ta Ta Ta Ta Ta Ta S S Ta Ta S S S S Ta Ta S S Ta Ta Ta Ta Ta Ta Ta Ta S S Ta Ta S S S S Ta Ta S S Ta Ta Ta Ta Ta Ta Ta Ta S S Ta Ta S S", "substrate_atoms": 60, "positions_from_the_learned_potential_A": [[7.73, 0.0, 7.17], [1.94, 1.94, 6.99], [1.93, 1.94, 9.79], [7.73, 0.0, 9.81], [0.0, 0.0, 12.53], [1.93, 1.93, 12.53], [1.94, 1.94, 15.3], [0.01, 0.0, 15.25], [7.73, 0.0, 17.89], [1.95, 1.92, 18.08], [7.73, 3.87, 7.17], [1.94, 5.8, 6.99], [1.93, 5.8, 9.79], [7.73, 3.87, 9.81], [-0.0, 3.87, 12.53], [1.93, 5.8, 12.53], [1.92, 5.8, 15.31], [0.01, 3.86, 15.28], [7.73, 3.81, 18.02], [1.93, 5.8, 18.08], [7.73, 7.74, 7.17], [1.94, 9.67, 6.99], [1.93, 9.67, 9.79], [7.73, 7.74, 9.81], [-0.0, 7.74, 12.53], [1.93, 9.67, 12.53], [1.93, 9.67, 15.3], [0.01, 7.74, 15.27], [7.73, 7.76, 18.03], [1.94, 9.67, 18.06], [3.87, 0.0, 7.17], [5.8, 1.94, 6.99], [5.8, 1.94, 9.79], [3.87, 0.0, 9.81], [3.87, -0.0, 12.53], [5.8, 1.93, 12.53], [5.79, 1.94, 15.24], [3.86, 11.6, 15.26], [3.87, 11.59, 18.01], [5.76, 1.92, 17.9], [3.87, 3.87, 7.17], [5.8, 5.8, 6.99], [5.8, 5.8, 9.79], [3.87, 3.87, 9.81], [3.87, 3.87, 12.53], [5.8, 5.8, 12.53], [5.82, 5.8, 15.25], [3.86, 3.88, 15.27], [3.87, 3.9, 17.96], [5.87, 5.8, 17.93], [3.87, 7.74, 7.17], [5.8, 9.67, 6.99], [5.8, 9.67, 9.79], [3.87, 7.74, 9.81], [3.87, 7.74, 12.53], [5.8, 9.67, 12.53], [5.79, 9.67, 15.25], [3.86, 7.72, 15.26], [3.85, 7.71, 17.9], [5.77, 9.65, 17.92], [4.66, 2.67, 36.21], [7.0, 5.58, 36.2], [5.07, 6.42, 34.94], [6.58, 3.52, 34.94], [2.69, 5.67, 34.96], [1.22, 2.77, 34.95], [3.67, 3.53, 34.07], [0.24, 6.43, 34.06], [5.8, 2.05, 32.61], [5.85, 4.95, 32.61], [3.2, 6.37, 32.66], [0.69, 3.45, 32.66], [0.27, 6.5, 31.24], [3.65, 3.58, 31.25], [1.25, 2.83, 30.38], [2.63, 5.7, 30.4], [6.58, 3.57, 30.24], [5.01, 6.43, 30.25], [7.13, 5.7, 29.12], [4.5, 2.78, 29.12], [4.51, 5.68, 27.74], [7.13, 2.79, 27.74], [5.02, 3.52, 26.61], [6.59, 6.46, 26.62], [2.63, 2.8, 26.46], [1.25, 5.74, 26.47], [3.66, 6.49, 25.61], [0.27, 3.6, 25.61], [5.8, 4.95, 24.26], [5.85, 2.06, 24.25], [3.19, 3.46, 24.2], [0.7, 6.37, 24.2], [0.28, 3.55, 22.84], [3.64, 6.44, 22.82], [1.22, 5.69, 21.91], [2.68, 2.79, 21.89], [6.57, 6.4, 21.91], [5.05, 3.54, 21.94], [7.05, 2.77, 20.68], [4.57, 5.56, 20.7], [4.66, 8.48, 36.21], [7.0, 11.38, 36.2], [5.07, 0.61, 34.94], [6.58, 9.32, 34.94], [2.69, 11.48, 34.96], [1.22, 8.57, 34.95], [3.67, 9.33, 34.07], [0.24, 0.63, 34.06], [5.8, 7.85, 32.61], [5.85, 10.75, 32.61], [3.2, 0.57, 32.66], [0.69, 9.26, 32.66], [0.27, 0.69, 31.24], [3.65, 9.39, 31.25], [1.25, 8.64, 30.38], [2.63, 11.5, 30.4], [6.58, 9.37, 30.24], [5.01, 0.62, 30.25], [7.13, 11.5, 29.12], [4.5, 8.58, 29.12], [4.51, 11.48, 27.74], [7.13, 8.59, 27.74], [5.02, 9.32, 26.61], [6.59, 0.66, 26.62], [2.63, 8.6, 26.46], [1.25, 11.54, 26.47], [3.66, 0.68, 25.61], [0.27, 9.4, 25.61], [5.8, 10.76, 24.24], [5.85, 7.86, 24.23], [3.2, 9.25, 24.18], [0.71, 0.56, 24.19], [0.29, 9.35, 22.8], [3.64, 0.65, 22.81], [1.22, 11.5, 21.86], [2.72, 8.6, 21.86], [6.6, 0.67, 21.93], [5.1, 9.33, 21.89], [7.11, 8.43, 20.66], [4.63, 11.44, 20.65]], "relaxed_positions_A": [[7.73, 0.0, 7.17], [1.94, 1.94, 6.99], [1.93, 1.94, 9.79], [7.73, 0.0, 9.81], [0.0, 0.0, 12.53], [1.93, 1.93, 12.53], [1.94, 1.94, 15.29], [-0.0, 0.0, 15.23], [7.75, 0.0, 17.85], [1.94, 1.93, 18.1], [7.73, 3.87, 7.17], [1.94, 5.8, 6.99], [1.93, 5.8, 9.79], [7.73, 3.87, 9.81], [0.0, 3.87, 12.53], [1.93, 5.8, 12.53], [1.92, 5.8, 15.29], [0.0, 3.86, 15.26], [7.73, 3.83, 17.99], [1.92, 5.8, 18.09], [7.73, 7.74, 7.17], [1.94, 9.67, 6.99], [1.93, 9.67, 9.79], [7.73, 7.74, 9.81], [0.0, 7.74, 12.53], [1.93, 9.67, 12.53], [1.94, 9.67, 15.28], [0.01, 7.75, 15.26], [7.74, 7.77, 17.98], [1.94, 9.68, 18.09], [3.87, 0.0, 7.17], [5.8, 1.94, 6.99], [5.8, 1.94, 9.79], [3.87, 0.0, 9.81], [3.87, 0.0, 12.53], [5.8, 1.93, 12.53], [5.79, 1.94, 15.25], [3.86, 11.6, 15.25], [3.87, 11.61, 17.98], [5.76, 1.93, 17.96], [3.87, 3.87, 7.17], [5.8, 5.8, 6.99], [5.8, 5.8, 9.79], [3.87, 3.87, 9.81], [3.87, 3.87, 12.53], [5.8, 5.8, 12.53], [5.83, 5.8, 15.25], [3.86, 3.88, 15.25], [3.86, 3.9, 17.91], [5.86, 5.81, 17.97], [3.87, 7.74, 7.17], [5.8, 9.67, 6.99], [5.8, 9.67, 9.79], [3.87, 7.74, 9.81], [3.87, 7.74, 12.53], [5.8, 9.67, 12.53], [5.79, 9.67, 15.25], [3.86, 7.73, 15.24], [3.85, 7.73, 17.87], [5.78, 9.67, 17.98], [4.67, 2.67, 36.29], [7.01, 5.58, 36.29], [5.08, 6.42, 35.02], [6.59, 3.52, 35.02], [2.7, 5.67, 35.04], [1.23, 2.77, 35.04], [3.68, 3.53, 34.15], [0.25, 6.43, 34.14], [5.81, 2.04, 32.69], [5.86, 4.95, 32.69], [3.21, 6.37, 32.75], [0.7, 3.45, 32.74], [0.28, 6.49, 31.33], [3.66, 3.58, 31.34], [1.26, 2.83, 30.46], [2.64, 5.7, 30.48], [6.59, 3.56, 30.33], [5.02, 6.42, 30.34], [7.14, 5.7, 29.2], [4.51, 2.78, 29.2], [4.52, 5.68, 27.82], [7.14, 2.79, 27.82], [5.03, 3.52, 26.69], [6.6, 6.46, 26.7], [2.64, 2.8, 26.54], [1.26, 5.73, 26.56], [3.67, 6.48, 25.69], [0.28, 3.59, 25.7], [5.79, 4.99, 24.32], [5.87, 2.09, 24.31], [3.24, 3.42, 24.27], [0.68, 6.33, 24.28], [0.25, 3.56, 22.88], [3.67, 6.45, 22.86], [1.25, 5.69, 21.98], [2.68, 2.79, 21.96], [6.6, 6.38, 21.94], [5.06, 3.51, 21.97], [7.08, 2.79, 20.73], [4.55, 5.57, 20.76], [4.67, 8.47, 36.29], [7.01, 11.38, 36.29], [5.08, 0.61, 35.02], [6.59, 9.32, 35.02], [2.7, 11.47, 35.04], [1.23, 8.57, 35.04], [3.68, 9.33, 34.15], [0.25, 0.63, 34.14], [5.81, 7.85, 32.69], [5.86, 10.75, 32.69], [3.21, 0.56, 32.75], [0.7, 9.25, 32.74], [0.28, 0.69, 31.33], [3.66, 9.38, 31.34], [1.26, 8.64, 30.46], [2.64, 11.5, 30.48], [6.59, 9.37, 30.33], [5.02, 0.62, 30.34], [7.14, 11.5, 29.2], [4.51, 8.58, 29.2], [4.52, 11.48, 27.82], [7.14, 8.59, 27.82], [5.03, 9.32, 26.69], [6.6, 0.65, 26.7], [2.64, 8.6, 26.54], [1.26, 11.54, 26.56], [3.67, 0.68, 25.69], [0.28, 9.4, 25.7], [5.8, 10.79, 24.29], [5.87, 7.89, 24.29], [3.24, 9.23, 24.26], [0.69, 0.53, 24.27], [0.25, 9.36, 22.83], [3.69, 0.66, 22.85], [1.25, 11.5, 21.94], [2.69, 8.6, 21.95], [6.62, 0.63, 21.94], [5.08, 9.31, 21.91], [7.1, 8.43, 20.7], [4.62, 11.44, 20.7]], "largest_force_eV_per_A": 0.075}, "notes_on_the_results": {"warnings": ["ScAs has few states at its Fermi level, which its faces, strain or doping can therefore move, and it's calculated without spin–orbit coupling."]}, "run_times": ["structure search with the learned potential PET-MAD and D3 (140 atoms): 115 s on 16 vCPUs (Intel Xeon).", "r²SCAN+rVV10 relaxation of a slab in our DFT code, 3 runs (60 to 140 atoms): 54 to 327 s each on 16 vCPUs (AMD EPYC).", "r²SCAN+rVV10 single point of a slab in our DFT code (140 atoms): 296 s on 60 vCPUs (Intel Xeon).", "r²SCAN+rVV10 single point of a slab in our DFT code, 2 runs (60 to 80 atoms): 104 to 133 s each on 16 vCPUs (AMD EPYC)."]}